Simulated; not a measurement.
{"formula": "ReB2", "space_group": "P6_3/mmc", "property": "relaxed structure and ground state", "method": {"name": "rev-vdW-DF2", "program": "VASP 6.6.1", "in_general": "The crystal is relaxed with density functional theory in VASP, a plane-wave PAW code, using rev-vdW-DF2, a nonlocal van der Waals functional, with spin. DFT starts from a learned potential's guess (PET-MAD or PET-OMat) where that lies near the starting structure, and from the starting structure too where the guess goes far. A few collinear magnetic orders are tried wherever a moment survives, and the relaxation keeps the starting symmetry unless such an order lowers it. All this is at 0 K, for perfectly ordered crystals, without zero-point energy, spin–orbit coupling or a Hubbard U. VASP gives the energies, forces and stresses, and our own optimiser moves the atoms and the cell, with the stress corrected for the finite cutoff."}, "values": {"volume_Å3_per_atom": 9.12, "density_g_per_cm3": 12.61, "formation_energy_eV_per_atom": -0.426, "band_gap_eV": 0.0, "magnetic_order": "none"}, "structure": {"cell": {"a": 2.904, "c": 7.493}, "sites": [["Re", "2c", "1/3", "2/3", 0.25], ["B", "4f", "1/3", "2/3", 0.5479]], "relaxed_in": "rev-vdW-DF2", "starting_structure": "a measured one from the Crystallography Open Database", "before_relaxation": {"space_group": "P6_3/mmc", "cell": {"a": 2.9, "c": 7.478}, "sites": [["Re", "2c", "1/3", "2/3", 0.25], ["B", "4f", "1/3", "2/3", 0.548]]}}, "measured": ["Measured at an unlisted temperature: a = 2.900 Å and c = 7.478 Å (Acta Crystallographica, 1962; COD 2310090). The relaxed volume is 0.5% larger. In the measured cell, the relaxed fractional coordinates put every atom within 0.01 Å of its measured place."], "notes_on_the_results": {"notes": ["Relaxed ReB₂: space group P6_3/mmc, 6 atoms in the primitive cell, 9.12 Å³ per atom, 12.61 g/cm³", "Neighbours: Re has 8 B (2 at 2.23 and 6 at 2.26 Å) and 6 Re at 2.90 Å. B has 3 B at 1.82 Å and 4 Re (1 at 2.23 and 3 at 2.26 Å).", "Formation energy: −0.426 eV per atom, from hcp Re (space group P6_3/mmc) and α-rhombohedral B (space group R-3m).", "Magnetism: no moments. No lower state came from starting with parallel spins.", "Band gap (rev-vdW-DF2): none, so it is a metal. The density of states at the Fermi level, averaged over about 0.1 eV, is 0.21 per eV per atom."]}, "run_times": {"this_calculation": ["VASP, rev-vdW-DF2 single point, 4 runs (6 atoms): from 19 s (605 k-points, light settings) to 47 s (147 k-points, spin-polarised, light settings) on 16 vCPUs, summing to 2.3 min.", "The learned potential PET-OMat, finite-difference Hessian to precondition DFT's relaxation (6 atoms): 8 s on 4 vCPUs (AMD EPYC).", "VASP, rev-vdW-DF2 relaxation (6 atoms, 400 k-points, 3 steps): 75 s on 16 vCPUs (AMD EPYC).", "VASP, rev-vdW-DF2 single point with band energies (6 atoms, 1,176 k-points, bands at 162 k-points): 51 s on 16 vCPUs (AMD EPYC).", "Together these used 71 vCPU-minutes."]}}